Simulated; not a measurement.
{"formula": "HfNb", "space_group": "Imma", "property": "relaxed structure and formation energy", "method": {"name": "r²SCAN", "program": "dft", "known_error": "On alloys and other crystals with few anions or none in our tests, it missed measured formation enthalpies by 0.05 eV per atom and volumes by 1.5% on average. Its competing phases and elements may have used any of our builds. Put on one zero, their energies agreed within 0.13 meV per atom in nine of ten, but about one magnetic run in fifty ended in another state."}, "notes": ["A learned potential took the relaxation's first steps, and DFT finished it. No distortion of lower symmetry was looked for, except any that an order of spins or orbitals brings, so the crystal may be unstable against one.", "The values with spin–orbit coupling rest on a further run, with no atom moved. All the others leave it out.", "The hull is built from a list of measured and predicted phases of these elements, in the same method. Most of those were relaxed by a learned potential and then loosely by DFT, which in a few left the potential's cell as it was.", "In our tests the cohesive energies of 22 transition metals missed by 0.4 eV per atom on average, and a compound carries its elements' errors in proportion.", "The states at the Fermi level are averaged over about 0.1 eV.", "The formation energy is relative to hcp Hf and bcc Nb."], "values": {"formation_energy_eV_per_atom": 0.05, "energy_above_hull_meV_per_atom": 50, "cohesive_energy_eV_per_atom": 6.35, "band_gap_eV": 0.0, "states_at_fermi_level_per_eV_per_atom": 1.36, "unenhanced_sommerfeld_coefficient_mJ_per_K2_per_mol_of_atoms": 3.2, "density_g_per_cm3": 11.22, "volume_Å3_per_atom": 20.08, "magnetic_order": "none", "formation_energy_with_spin_orbit_eV_per_atom": 0.046, "band_gap_with_spin_orbit_eV": 0.0, "states_at_fermi_level_with_spin_orbit_per_eV_per_atom": 1.35, "dimensions_of_bonding": 3, "is_polar": false, "nearest_neighbours_Å": {"Nb–Nb": 2.62, "Hf–Nb": 3.01}, "neighbours": {"Hf": "8 Nb (4 at 3.01, 2 at 3.03 and 2 at 3.36 Å) and 6 Hf (2 at 3.08, 2 at 3.31 and 2 at 3.41 Å)", "Nb": "4 Nb (2 at 2.62 and 2 at 3.41 Å, the nearest two 81° apart) and 8 Hf (4 at 3.01, 2 at 3.03 and 2 at 3.36 Å)"}, "lowest_mixture_of_other_formulas": [{"formula": "Hf", "share_of_atoms": 0.5}, {"formula": "Nb", "share_of_atoms": 0.5}], "energy_above_that_mixture_meV_per_atom": 50}, "measured": ["Measured on HfNb (phase not stated): band gap 0 eV (a metal, no gap)."], "structure": {"cell": {"a": 3.41, "b": 4.929, "c": 9.556}, "sites": [["Hf", "4e", 0, 0.25, 0.1157], ["Nb", "4e", 0, 0.25, 0.6459]], "relaxed_in": "r²SCAN", "before_relaxation": {"source": "a calculated one from the Alexandria database", "space_group": "Imma", "cell": {"a": 3.425, "b": 4.91, "c": 9.589}, "sites": [["Hf", "4e", 0, 0.25, 0.1164], ["Nb", "4e", 0, 0.25, 0.6438]]}}, "notes_on_the_results": {"notes": ["Learned potentials relaxed some other structures of this formula and put them higher, and DFT didn't calculate them. The nearest is in space group Cmmm, and is estimated to lie about 90 meV per atom higher.", "The relaxed crystal is itself among the listed phases, one from Alexandria.", "No lower state came from starting with parallel or opposed spins."]}, "run_times": {"relaxation_and_ground_state": ["The learned potential PET-MAD, first guess at the structure, which DFT may not use (4 atoms): 10 s on 4 vCPUs (AMD EPYC).", "r²SCAN single point, 14 runs: from 7 s (4 atoms, 432 k-points, light settings) to 28 s (8 atoms, 216 k-points, spin-polarised, light settings) on 4 vCPUs (AMD EPYC), summing to 3.5 min.", "r²SCAN single point, 2 runs (8 atoms, 240 k-points, spin-polarised, light settings): 10 to 12 s each on 16 vCPUs (AMD EPYC).", "r²SCAN relaxation (4 atoms, 480 k-points, 6 steps): 18 s on 4 vCPUs (AMD EPYC).", "r²SCAN relaxation (4 atoms, 2,880 k-points, 5 steps): 17 s on 16 vCPUs (AMD EPYC).", "r²SCAN single point with band energies (4 atoms, 512 k-points, bands at 408 k-points): 20 s on 4 vCPUs (AMD EPYC).", "r²SCAN single point with density of states (4 atoms, 2,000 k-points): 24 s on 4 vCPUs (AMD EPYC).", "r²SCAN+SOC single point with density of states (4 atoms, 2,000 k-points): 27 s on 16 vCPUs (AMD EPYC).", "Together these used 36 vCPU-minutes."]}}